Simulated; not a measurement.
{"formula": "VFeCoAl", "space_group": "F-43m", "property": "magnetocrystalline anisotropy and orbital moments", "method": {"name": "r²SCAN with spin–orbit coupling, in the projected form, by second variation, summed by tetrahedra", "program": "dft", "known_error": "On 20 ferromagnetic metals in our tests, given their measured structures and orders, it had the measured easy direction for 16 and the anisotropy constant within a factor of two for 10, but another order can reverse its sign. r²SCAN has no unique form for spins that can tilt. On 60 random magnets with small cells, in the DFT code but with smearing, older PAW data and coarser k-meshes, the spin–orbit part in its multicollinear form, which we trust less, differed from the projected form's by a median of 21%, and had the other sign for 6. In the projected form, second variation came within 10% of self-consistent runs for 56 of the 58 of those that had both."}, "notes": ["The anisotropy is for 0 K, and includes the dipolar energy. We haven't tested the orbital moments against measurements.", "The remaining notes are on the crystal's structure and ground state.", "r²SCAN puts the magnetic metals Cr, Fe and Co too low in energy beside many of their compounds, so one that has been made can seem unstable, most of all where that element is among its competing phases.", "r²SCAN can give a metal moments that are too large, or that the real one lacks, and can choose the wrong order."], "caution": "The crystal's structure or ground state is in some doubt; see the notes after the results.", "structure": {"cell": {"a": 5.732}, "sites": [["V", "4a", 0, 0, 0], ["Fe", "4c", 0.25, 0.25, 0.25], ["Co", "4d", 0.75, 0.75, 0.75], ["Al", "4b", 0.5, 0.5, 0.5]], "relaxed_in": "r²SCAN", "starting_structure": "a calculated one from the Materials Project"}, "values": {"anisotropy_constant_MJ_per_m3": -0.54, "anisotropy_energy_meV_per_magnetic_atom": -0.08, "easy_plane_at_right_angles_to": "c", "direction_is_clear_of_the_k_point_error": true, "orbital_moments_μB": {"spins along c": {"Fe": 0.025, "Co": 0.044}, "spins along a": {"Fe": 0.026, "Co": 0.041}}}, "ground_state": {"method": "r²SCAN", "program": "dft", "energy_above_hull_meV_per_atom": 11, "magnetic_order": "antiferromagnetic"}, "notes_on_the_results": {"notes": ["In the calculated order, spins are opposed in 1/3 of the Co–Fe pairs at 2.87 Å and in 2/3 of the Co–Co pairs at 4.05 Å. The real crystal's pattern can be another.", "Spin–orbit coupling is added to the collinear state by second variation. In r²SCAN the spin moments within atomic spheres are Fe ±1.52, Co ±1.26 μB. The magnetic atoms are taken to be those of Fe and Co.", "The spins lie in the plane at right angles to c. Along c they cost 0.080 meV per magnetic atom more, so K = −0.54 MJ/m³, to within about 0.02 from the k-points and how they are summed. The order has less symmetry than the crystal, and this is for the domain whose spins are reversed by the shortest step along [011] and kept by that along [110].", "In meV per magnetic atom, the energy along a less that along c is made of −0.056 from spin–orbit coupling in second variation with smearing, +0.000 from removing the smearing and −0.025 from the dipolar fields between the atoms (without a sample's shape). Half the change in each element's spin–orbit energy is V −0.003, Fe −0.037, Co −0.017, Al +0.001. That splits what two elements cause together equally between them, and would add up to the first part if second order were exact.", "Orbital moments are means over a site's atoms, projected on orthogonalised (Löwdin) atomic orbitals, in second variation, and positive where parallel to the atom's spin.", "The dipolar part is summed over the spin density of the run without spin–orbit coupling. It leaves out each atom's field on itself, taking an atom to be all the points that lie nearest to it. With touching spheres as the atoms, it would be −0.024 meV per magnetic atom, in place of −0.025.", "In its projected form, r²SCAN sees the spin density only along the direction that is being tested, so a tilt of the spins away from that direction has no exchange field.", "The finest k-mesh has 4,536 points. The directions' energies are summed on it by tetrahedra, which have no smearing but converge more slowly with the k-mesh. The density, the spin and orbital moments and the elements' shares have a Gaussian smearing of 0.1 eV. The PAW data and the cutoff, of 561 eV, are the defaults of the DFT code.", "The remaining notes are on the crystal's structure and ground state.", "In its magnetic order, a distortion strains the crystal by up to 2.2%, which is averaged out in the structure that is given."]}, "run_times": {"this_property": ["r²SCAN single point (8 atoms, 567 k-points, spin-polarised): 22 s on 4 vCPUs (Intel Xeon).", "NumPy and SciPy, dipolar sum over the spin density: 3 s on 4 vCPUs (Intel Xeon).", "r²SCAN single point with force-theorem magnetic anisotropy, continued from the converged state (8 atoms, 567 k-points, 4,536-point k-mesh for the non-self-consistent bands, spin-polarised): 3.4 min on 4 vCPUs (Intel Xeon).", "Together these used 15 vCPU-minutes."]}}